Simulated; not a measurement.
{"formula": "Ba2CoCl6", "space_group": "P2_1/c", "property": "magnetic ground state among collinear orders", "method": {"name": "r²SCAN+U+rVV10 (U = 2.3 eV on Co)", "program": "dft", "known_error": "On oxides and halides with a U in our tests, it told rightly whether a magnet has a net moment or is an antiferromagnet in 158 of 184, missed measured ordered moments by 0.3 μB on average, and gave an order to 10 of 11 that really have none. Its competing phases and elements may have used any of our builds. Put on one zero, their energies agreed within 0.13 meV per atom in nine of ten, but about one magnetic run in fifty ended in another state."}, "notes": ["The moments are spins alone, and a site's is that within a sphere whose radius is about 0.4 of its atom's shortest bond.", "A label such as Cl1 counts that element's sites, in the structure's order.", "In our tests on five chlorides and bromides, the gap in r²SCAN with a U was up to 1.5 eV too narrow."], "caution": "Some of these results are doubtful; see the notes after them.", "structure": {"cell": {"a": 9.058, "b": 8.08, "c": 15.588, "beta": 125.18}, "sites": [["Ba", "4e", 0.0257, 0.2204, 0.4055], ["Ba", "4e", 0.4332, 0.1061, 0.2961], ["Co", "4e", 0.2996, 0.6425, 0.4317], ["Cl", "4e", 0.0102, 0.0783, 0.2055], ["Cl", "4e", 0.2113, 0.1032, 0.6357], ["Cl", "4e", 0.249, 0.5679, 0.5701], ["Cl", "4e", 0.286, 0.5735, 0.961], ["Cl", "4e", 0.3634, 0.7304, 0.3034], ["Cl", "4e", 0.3695, 0.149, 0.9253]], "relaxed_in": "r²SCAN+U+rVV10 (U = 2.3 eV on Co)", "starting_structure": "a measured one from the Crystallography Open Database"}, "values": {"magnetic_order": "antiferromagnetic", "kind_of_order_is_decided_in_this_method": false, "net_moment_μB_per_formula_unit": 0.0, "site_moments_μB": {"Co": [2.66, -2.66], "Cl1": [0.04, -0.04], "Cl4": [0.04, -0.04], "Cl6": [0.06, -0.06]}, "list_of_orders": [{"order": "spins opposed in none of the Co–Co pairs at 3.76 Å, all at 6.49 Å, half at 6.51 Å and none at 7.25 Å", "energy_meV_per_magnetic_atom": -0.2}, {"order": "spins opposed in none of the Co–Co pairs at 3.76 Å, none at 6.49 Å, none at 6.51 Å and all at 7.25 Å", "energy_meV_per_magnetic_atom": -0.2}, {"order": "spins opposed in none of the Co–Co pairs at 3.76 Å, all at 6.49 Å, half at 6.51 Å and all at 7.25 Å", "energy_meV_per_magnetic_atom": -0.2}, {"order": "spins opposed in all of the Co–Co pairs at 3.76 Å, none at 6.49 Å, half at 6.51 Å and none at 7.25 Å", "energy_meV_per_magnetic_atom": -0.1}, {"order": "the ground state's order (spins opposed in none of the Co–Co pairs at 3.76 Å, none at 6.49 Å, all at 6.51 Å and none at 7.25 Å)", "energy_meV_per_magnetic_atom": -0.1}, {"order": "parallel spins", "energy_meV_per_magnetic_atom": 0}]}, "ground_state": {"method": "r²SCAN+U+rVV10", "program": "dft", "energy_above_hull_meV_per_atom": 8}, "notes_on_the_results": {"notes": ["By their coarse meshes of k-points, the list's energies can be several meV off.", "The lowest orders that were compared lie within 1 meV per magnetic atom of each other, so in this method the crystal would order only below about 10 K, if at all, unless other pairs of spins couple more strongly.", "The magnetic order is undecided, since the lowest states are too close to rank with confidence. One of them has a net moment of 3.0 μB per formula unit, and the values are for another. Spins are parallel out to 6.49 Å, and opposed in all of the Co–Co pairs at 6.51 Å and in none at 7.25 Å. The spins form (1 0 −1) layers 2.1 to 2.4 Å apart, two up and two down.", "This is the lowest state found from 15 collinear starts. The list's distances and energies, per Co, are from rougher runs with fewer k-points, on the structure relaxed from parallel spins. With the full k-points, and relaxed only where that promised a gain, this state lies 0.1 meV per Co below parallel spins. Relaxing this order promised next to no gain, so its structure is the one to which the parallel start relaxed. The order that is lowest in the list has no final run to set against this one, so the pattern of the opposed spins is in doubt. In the rougher runs, an opposed order at −0.1 meV per Co has a gap in r²SCAN+U+rVV10 that is 0.17 eV wider than parallel spins'. The list leaves out further states, from −0.1 up.", "The electrons with a U may settle in several states, and this is the lowest that a search found in this cell."]}}